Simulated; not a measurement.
{"formula": "PtGaO4", "space_group": "I4_1md", "property": "magnetic moments under pressure", "method": {"name": "r²SCAN, from cells of slightly less and more volume with the shape and atoms relaxed, at 0 K", "program": "dft", "known_error": "In our tests of r²SCAN on three strongly magnetic metals, the net moment's fall with pressure was within 12% of the measured one in two of them, but three times too small in YFe₂, and in 29 crystals whose d ln m/d ln V was 1 or more, another meta-GGA found no magnetic order in half, and typically differed by a factor of two in the rest."}, "notes": ["The values leave out spin–orbit coupling.", "The remaining notes are on the crystal's structure and ground state.", "Without a U, r²SCAN can turn an insulating oxide or halide with moments into a metal.", "r²SCAN can give a metal moments that are too large, or that the real one lacks, and can choose the wrong order."], "values": {"log_moment_slope_with_log_volume": 0.11, "hydrostatic_bulk_modulus_GPa": 232}, "structure": {"cell": {"a": 6.37, "c": 6.157}, "sites": [["Pt", "4a", 0, 0, 0], ["Ga", "4a", 0, 0, 0.4854], ["O", "8b", 0, 0.3043, 0.4951], ["O", "8b", 0, 0.3068, 0.9935]], "relaxed_in": "r²SCAN", "starting_structure": "a calculated one from the Alexandria database"}, "ground_state": {"method": "r²SCAN", "program": "dft", "energy_above_hull_meV_per_atom": 34, "magnetic_order": "ferromagnetic"}, "notes_on_the_results": {"notes": ["With 2% less and more volume (steps of 0.02 in ln V), and the shape and atoms relaxed, in the same magnetic order, the pressure changes by +4.87 and −4.42 GPa, which is a bulk modulus of 232 GPa. Each 1% of volume changes a by 0.39% and c by 0.22%.", "The integral of the spin density's size, which is 0.18 μB per atom, changes by −0.22% when squeezed and by +0.22% when stretched, so d ln m/d ln V is 0.11. The net moment doesn't change.", "The remaining notes are on the crystal's structure and ground state.", "Spin–orbit coupling takes the ground state's density of states at the Fermi level from 0.14 to 0.20 per eV per atom."]}, "run_times": {"this_property": ["r²SCAN relaxation in a fixed cell, 5 runs (12 atoms, 9×9×9 k-mesh, spin-polarised): from 25 s to 34 s (both of those: 4 steps) on 16 vCPUs (AMD EPYC), summing to 2.4 min."]}}